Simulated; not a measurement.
{"formula": "Sr6BiAl(BO3)6", "space_group": "R-3", "property": "electronic permittivity and Born charges", "method": {"name": "HSE06 perturbation theory, with the ions held, on the structure from r²SCAN", "program": "dft", "known_error": "In our tests of HSE06 on 19 crystals without moments, the electronic permittivity was typically 2% from the measured one, and at worst 35% too low."}, "notes": ["The indices and the reflectance, at normal incidence, hold well below the gap and above the vibrations, and the polarisability is by Clausius and Mossotti's relation. A single permittivity is a mean over directions, and the single index and the reflectance follow from the mean electronic permittivity. The principal indices are listed lowest first, and the birefringence is their spread.", "Tensors have x along a and y in the plane of a and b, and a Born tensor is that of the atom at its site's listed position, with a row for each direction of the field. An element's sites are numbered in the structure's order.", "The structure's stability wasn't tested in HSE06.", "The values leave out spin–orbit coupling.", "The remaining notes are on the crystal's structure and ground state.", "With spin–orbit coupling a gap in r²SCAN is usually too narrow, so it needn't be nearer the real one than the gap without."], "structure": {"cell": {"a": 12.234, "c": 9.146}, "sites": [["Sr", "18f", 0.0419, 0.472, 0.3039], ["Bi", "3a", 0, 0, 0], ["Al", "3b", 0, 0, 0.5], ["B", "18f", 0.0572, 0.1914, 0.2471], ["O", "18f", 0.0073, 0.2619, 0.1965], ["O", "18f", 0.0322, 0.866, 0.1572], ["O", "18f", 0.0386, 0.1485, 0.3896]], "relaxed_in": "r²SCAN", "starting_structure": "a calculated one from the Materials Cloud three-dimensional crystals database, as copied in the data set Massive Atomic Diversity"}, "values": {"electronic_permittivity": 3.08, "refractive_index": 1.75, "principal_refractive_indices": [1.74, 1.74, 1.784], "birefringence": 0.044, "reflectance_below_the_gap": 0.075, "electronic_polarisability_Å3_per_formula_unit": 38.6, "electronic_permittivity_tensor": [[3.03, 0, 0], [0, 3.03, 0], [0, 0, 3.18]], "born_charges_e": [{"site": "Sr", "mean": 2.55, "tensor": [[2.68, 0.25, 0.17], [0.27, 2.58, 0.16], [0.16, 0.03, 2.39]]}, {"site": "Bi", "mean": 4.29, "tensor": [[3.89, -0.21, 0], [0.21, 3.89, 0], [0, 0, 5.09]]}, {"site": "Al", "mean": 3.21, "tensor": [[2.99, -0.07, 0], [0.07, 2.99, 0], [0, 0, 3.64]]}, {"site": "B", "mean": 2.01, "tensor": [[2.06, -0.79, -0.18], [-1.23, 1.34, -0.3], [-0.63, -0.47, 2.63]]}, {"site": "O1", "mean": -1.85, "tensor": [[-2.04, 0.44, -0.17], [0.65, -1.91, 0.23], [-0.03, 0.16, -1.59]]}, {"site": "O2", "mean": -2.06, "tensor": [[-2.14, 0.08, -0.7], [0.18, -1.8, 0.23], [-0.76, 0.12, -2.25]]}, {"site": "O3", "mean": -1.9, "tensor": [[-1.55, 0.12, -0.1], [0.15, -1.51, 0.33], [-0.02, 0.48, -2.63]]}]}, "ground_state": {"method": "r²SCAN", "program": "dft", "energy_above_hull_meV_per_atom": 0, "magnetic_order": "none"}, "notes_on_the_results": {"notes": ["The remaining notes are on the crystal's structure and ground state.", "Without spin–orbit coupling, a wide gap in r²SCAN of an oxide of Bi is typically within about 10% of the measured edge of absorption."]}, "run_times": {"this_property": ["HSE06 single point (32 atoms, 2×2×2 k-mesh): 14 s on 16 vCPUs (AMD EPYC).", "HSE06 DFPT permittivity and Born charges with their ground state (32 atoms, 2×2×2 k-mesh): 6.5 min on 16 vCPUs (AMD EPYC).", "Together these used 1.8 vCPU-hours."]}}